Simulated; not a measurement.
{"formula": "YMn2Se4", "space_group": "Cmcm", "property": "magnetic ground state among collinear orders", "method": {"name": "r²SCAN", "program": "dft", "known_error": "On metals of V to Ni other than oxides and halides in our tests, it told rightly whether a magnet has a net moment or is an antiferromagnet in 82 of 96, made strong magnets' net moments 14% too large on average, and gave moments to 13 of 22 that have no magnetic order. Its competing phases and elements may have used any of our builds. Put on one zero, their energies agreed within 0.13 meV per atom in nine of ten, but about one magnetic run in fifty ended in another state."}, "notes": ["The moments are spins alone, and a site's is that within a sphere whose radius is about 0.4 of its atom's shortest bond.", "A label such as Se1 counts that element's sites, in the structure's order.", "The polarisation is averaged over about 0.1 eV.", "Without a U, r²SCAN can turn an insulating sulfide or selenide with moments into a metal, as r²SCAN did GaV₄S₈ in our tests, though most such metals had no gap in HSE06 either.", "r²SCAN can give a metal moments that are too large, or that the real one lacks, and can choose the wrong order."], "caution": "Some of these results are doubtful; see the notes after them.", "structure": {"cell": {"a": 3.865, "b": 12.644, "c": 12.604}, "sites": [["Y", "4c", 0, 0.1122, 0.25], ["Mn", "8f", 0, 0.3674, 0.066], ["Se", "4a", 0, 0, 0], ["Se", "4c", 0, 0.4483, 0.25], ["Se", "8f", 0, 0.2769, 0.6148]], "relaxed_in": "r²SCAN", "starting_structure": "a calculated one from the Alexandria database"}, "values": {"magnetic_order": "ferromagnetic", "kind_of_order_is_decided_in_this_method": true, "net_moment_μB_per_formula_unit": 9.0, "magnetisation_T": 0.68, "site_moments_μB": {"Y": 0.06, "Mn": 4.17, "Se1": -0.03}, "spin_polarisation_at_fermi_level_percent": 100, "whole_band_gap_of_the_insulating_spin_eV": 0.87, "list_of_orders": [{"order": "parallel spins", "energy_meV_per_magnetic_atom": 0}, {"order": "spins opposed in none of the Mn–Mn pairs at 3.74 Å, all at 3.91 Å, none at 4.64 Å and none at 5.38 Å", "energy_meV_per_magnetic_atom": 17.2}, {"order": "spins opposed in all of the Mn–Mn pairs at 3.74 Å, half at 3.91 Å, none at 4.64 Å and none at 5.38 Å", "energy_meV_per_magnetic_atom": 21}, {"order": "spins opposed in none of the Mn–Mn pairs at 3.74 Å, none at 3.91 Å, all at 4.64 Å and none at 5.38 Å", "energy_meV_per_magnetic_atom": 47}, {"order": "spins opposed in all of the Mn–Mn pairs at 3.74 Å, none at 3.91 Å, none at 4.64 Å and all at 5.38 Å", "energy_meV_per_magnetic_atom": 87}]}, "ground_state": {"method": "r²SCAN", "program": "dft", "energy_above_hull_meV_per_atom": 34}, "notes_on_the_results": {"notes": ["By their coarse meshes of k-points, the list's energies can be several meV off.", "The pairs that Se bridges at over 140° are Mn–Se–Mn at 5.38 Å (180°).", "This is the lowest state found from 13 collinear starts. The list's distances and energies, per Mn, are from rougher runs with fewer k-points, on the structure relaxed from parallel spins. With the two compared states relaxed and with the full k-points, the best other state lies 16.6 meV per Mn higher. The list leaves out further states, from +76 up.", "It is a half-metal, with its gap in the minority spin."]}}